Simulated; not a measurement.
{"formula": "Ca3NiPt8", "space_group": "R-3m", "property": "optical response and colour of a metal", "method": {"name": "r²SCAN", "program": "dft", "known_error": "In our tests on 21 metals, its reflectance near 633 nm missed the measured one by 4 percentage points in the median, but by 19 to 28 in copper, TiN and AuAl₂, and in an earlier test by 38 in VN."}, "notes": ["The spectrum is that of independent particles, without local fields or spin–orbit coupling. The free electrons' damping isn't calculated, but taken as 0.1 eV. The transitions between bands are smeared by 0.1 eV, and their lifetimes, which would smooth peaks and dips, are left out.", "A reflectance is a flat surface's at normal incidence, and the colour is that of its mirror reflection in daylight. They and ε are means over polarisations. The film is free-standing and has that mean ε, and the sunlight is AM1.5G. The sphere is far smaller than the wavelength, and a value for a range is a mean over photon energy.", "The lowest plasmon is taken as the first energy at which ε₁ rises through zero with an ε₂ under 2, or under 5 if that zero is sharp."], "structure": {"cell": {"a": 5.374, "c": 25.694}, "sites": [["Ca", "3a", 0, 0, 0], ["Ca", "6c", 0, 0, 0.1412], ["Ni", "3b", 0, 0, 0.5], ["Pt", "6c", 0, 0, 0.3321], ["Pt", "18h", 0.1664, 0.8336, 0.2461]], "relaxed_in": "r²SCAN", "starting_structure": "a calculated one from the Open Quantum Materials Database"}, "values": {"unscreened_plasma_energy_of_free_electrons_eV": 3.63, "least_unscreened_plasma_energy_over_polarisations_eV": 2.3, "polarisation_of_plasmon_and_onset": "across c", "lowest_plasmon_eV": null, "interband_onset_eV": null, "reflectance_percent": {"450 nm": 53, "550 nm": 62, "633 nm": 65, "650 nm": 65}, "permittivity_at_633_nm": {"ε1": -11, "ε2": 21}, "interband_ε2": {"0.5 eV": 77, "0.75 eV": 53, "1 eV": 52, "1.25 eV": 39, "1.5 eV": 35, "2 eV": 20, "3 eV": 10, "5 eV": 5.9}, "plasmonic_quality_−ε1/ε2_at_633_nm": 0.5, "colour_CIELAB": {"L*": 83, "a*": -1, "b*": 8, "C*": 8}, "sunlight_absorbed_by_an_opaque_piece_percent": 35, "daylight_through_a_10_nm_film_percent": 25, "width_of_hyperbolic_range_eV": 0.0, "absorption_of_a_small_sphere_in_water_um2_per_um3": {"400 to 700 nm": 19, "700 to 1350 nm": 4.0}, "mean_interband_ε2_from_800_to_2500_nm": 49}, "ground_state": {"method": "r²SCAN", "program": "dft", "energy_above_hull_meV_per_atom": 53, "magnetic_order": "none"}, "notes_on_the_results": {"notes": ["The free electrons' plasma energy is 3.63 eV (4.1 across c and 2.3 along c). The plasmon is given for light polarised across c, where the crystal conducts best. That polarisation's ε₁ first rises through zero at 7.33 eV, but with an ε₂ of 3.5 that is too damped to count as a plasmon. With such a loss a zero counts only if its width is under a fifth of its energy, and this one's width is 2.88 eV. That polarisation has no plasmon up to 24 eV.", "For light polarised across c, the ε₂ of the transitions between bands is already over 1 at 0.3 eV, the lowest energy that is looked at, so no onset is given.", "At 633 nm, depending on the polarisation, it reflects 62% across c and 72% along c, a contrast of 10 points.", "The absorption of a small sphere of it in water has no strong, clear peak between 0.5 and 5 eV, but rises to 83 μm² per μm³ by 5 eV. The sphere's plasmon needs ε₁ near −3.5 and a small ε₂.", "From 6.33 eV to 7.32 eV, ε₁ is negative for one polarisation and positive for another, and that is the widest of several such stretches. But to count as hyperbolic it has to be larger in size than ε₂ in both, and no such range is 0.05 eV wide. Within that stretch it comes nearest at 6.60 eV, where ε is −0.28 + 3.9i across c and 0.27 + 3.6i along c."]}, "run_times": {"this_property": ["r²SCAN single point with independent-particle optics (12 atoms, 256 k-points, 221 bands, k·p interpolation between the k-points): 2.7 min on 4 vCPUs (AMD EPYC)."]}}